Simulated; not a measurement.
{"formula": "SrIrF6", "space_group": "Fm-3m", "property": "refractive index and optical absorption", "method": {"name": "r²SCAN by independent particles, moved to HSE06's gap, without excitons, local fields, phonons or spin–orbit coupling", "program": "dft", "known_error": "We have no test on magnets, and in our tests on 54 other crystals with direct gaps over 1.2 eV, it missed the refractive index measured below the gap by 3% on average."}, "notes": ["Spin–orbit coupling, which is left out, may change the gap and this spectrum.", "The onsets share the error of HSE06's gap. In our one test on a magnet of a 4d or 5d metal HSE06's gap was about 2 eV wider than the measured one, and in 44 magnetic insulators of 3d metals it missed by 0.7 eV on average.", "The remaining notes are on the crystal's structure and ground state.", "With spin–orbit coupling a gap in r²SCAN is usually too narrow, so it needn't be nearer the real one than the gap without.", "The magnetic orders were compared without spin–orbit coupling, which is strong on Ir, and can change which is lowest.", "r²SCAN can choose the wrong magnetic order, or give one to a crystal that really has none."], "caution": "Some of these results are doubtful; see the notes after them.", "structure": {"cell": {"a": 8.681}, "sites": [["Sr", "4a", 0, 0, 0], ["Ir", "4b", 0.5, 0.5, 0.5], ["F", "24e", 0.2766, 0, 0]], "relaxed_in": "r²SCAN", "starting_structure": "a calculated one from the Alexandria database"}, "values": {"refractive_index_at_long_wavelengths": 1.45, "electronic_permittivity": 2.1, "refractive_index_at_589_nm": 1.47, "abbe_number": null, "onset_of_direct_absorption_at_1_per_μm_eV": 5.64, "onset_above_band_gap_eV": 3.58, "onset_of_direct_absorption_at_10_per_μm_eV": 6.11, "direct_absorption_at_589_nm_per_μm": 0.034, "efficiency_of_an_ideal_solar_cell_0.5_μm_thick_by_direct_absorption_percent": 0.9}, "ground_state": {"method": "r²SCAN", "program": "dft", "energy_above_hull_meV_per_atom": 47, "magnetic_order": "ferromagnetic", "kind_of_order_is_decided_in_this_method": false}, "notes_on_the_results": {"notes": ["Every transition is moved up by 1.62 eV, which makes the least direct gap 2.06 eV, as in HSE06. That is also its band gap.", "The transition across r²SCAN's least direct gap, at X, is forbidden or nearly so: its Kane energy 2|p|²/m is under 0.01 eV. No transition at that point up to 3.0 eV higher has a mean Kane energy of 1 eV.", "Direct absorption that is under 1 per μm, but can still matter in a thick piece, begins at the least direct gap of 2.06 eV.", "Some polarisation reaches 1 per μm at 5.62 eV, but from 6.62 to 7.21 eV none does, and only at 8.40 eV do they all. In between, the strongest absorption falls back to 0.00 per μm, at 6.66 eV.", "Up to 9 eV, the mean ε₂, smoothed, has a peak of 2.1 at 6.3 eV.", "Light of 589 nm lies above the direct gap, so the index there is the real part of a complex one, which we haven't tested and which can change fast with the wavelength. The mean index rises by 0.0057 from 656 to 486 nm, for an Abbe number of 82.3, which doesn't count, since the crystal absorbs at or near those wavelengths.", "Sunlight (AM1.5G) offers 13.4 mA/cm² above the band gap of 2.06 eV, of which a film 500 nm thick on a mirror, with no reflection at its front, absorbs 0.6. With only the radiative loss of a perfect absorber with that gap, a film's efficiency would be 0.9%. That is as uncertain as the absorption near the edge.", "The shift exceeds the gap that it corrects, so the strength of the absorption near the edge is uncertain. Where that absorption is strong, the index is uncertain too, even at long wavelengths. In a magnet one shift for all transitions is crude, and those within an ion's own shell, which colour many such crystals, are missing. Its magnetic order, with its orbitals, has less symmetry than the given structure, and so adds to any difference between polarisations. Domains, or warmth, would average that part out. If p, d or f levels of Ir form a band edge, spin–orbit coupling mixes them, which can brighten a weak or forbidden transition, though not one that parity forbids, and can shrink the spread between polarisations.", "The order of its spins splits polarisations that the given structure makes alike, so the spread of the onsets is unsure, and the birefringence may owe something to that order.", "A weaker band lies below the main absorption, and the onset at 1 per μm may be either's.", "The remaining notes are on the crystal's structure and ground state.", "The crystal lies 47 meV per atom above another structure of this formula, one built by analogy with a form of BaIrF₆, in space group P-1.", "The magnetic order is undecided, since the lowest states are too close to rank with confidence.", "The gap depends on the order: in r²SCAN and on the same k-points, another state, with opposed spins and no net moment, has a gap that is 0.07 eV wider.", "A distortion to a lower symmetry shifts atoms by up to 0.04 Å, which is averaged out in the structure that is given.", "Without a U, the gap in r²SCAN of a compound with moments on an open d shell can be several times too narrow.", "Spin–orbit coupling takes the ground state's largest spin moment from 0.52 to 0.03 μB."]}, "run_times": {"this_property": ["HSE06 single point with band energies (8 atoms, 75 k-points, bands at 4 k-points, spin-polarised): 27 s on 16 vCPUs (AMD EPYC).", "r²SCAN single point with independent-particle optics, 2 runs (8 atoms, 6×6×6 k-mesh, spin-polarised): 28 s (1 k-point for the optics, 21 empty bands) and 2.5 min (42 empty bands) on 4 vCPUs (AMD EPYC).", "Together these used 19 vCPU-minutes."]}}